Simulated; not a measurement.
{"formula": "MnMo2F12", "space_group": "P-1", "property": "refractive index and optical absorption", "method": {"name": "r²SCAN+U+rVV10 by independent particles, moved to HSE06's gap, without excitons, local fields, phonons or spin–orbit coupling", "program": "dft", "known_error": "We have no test on magnets, and in our tests on 54 other crystals with direct gaps over 1.2 eV, it missed the refractive index measured below the gap by 3% on average."}, "notes": ["In a magnet one shift for all transitions is crude, and those within an ion's own shell, which colour many such crystals, are missing. Local fields would lower the index and the absorption most for light polarised perpendicular to its layers. In our tests on four layered semiconductors, that index less the one within the layers was 0.2 to 0.6 too high, so a large birefringence may be half the real one, and a small one many times too small or of the wrong sign.", "The onsets share the error of HSE06's gap. In our tests on 44 magnetic insulators of 3d metals, HSE06 missed the measured gap, mostly an edge of absorption, by 0.7 eV on average, and was usually too wide.", "The remaining notes are on the crystal's structure and ground state.", "r²SCAN+U+rVV10 can choose the wrong magnetic order, or give one to a crystal that really has none."], "caution": "The crystal's structure or ground state is in some doubt; see the notes after the results.", "values": {"refractive_index_at_long_wavelengths": 1.69, "electronic_permittivity": 2.86, "refractive_index_at_589_nm": 1.76, "refractive_index_at_589_nm_by_polarisation": {"at 43° from c": 1.7, "at 16° from b": 1.73, "at 43° from a": 1.85}, "birefringence_at_long_wavelengths": 0.083, "birefringence_at_589_nm": 0.151, "abbe_number": null, "onset_of_direct_absorption_at_1_per_μm_eV": 2.35, "onset_above_band_gap_eV": 0.01, "onset_of_direct_absorption_at_10_per_μm_eV": 2.94, "direct_absorption_at_589_nm_per_μm": 0, "efficiency_of_an_ideal_solar_cell_0.5_μm_thick_by_direct_absorption_percent": 12.3}, "structure": {"cell": {"a": 5.006, "b": 5.494, "c": 8.649, "alpha": 73.32, "beta": 88.65, "gamma": 62.78}, "sites": [["Mn", "1a", 0, 0, 0], ["Mo", "2i", 0.2644, 0.5194, 0.7266], ["F", "2i", -0.004, 0.2519, 0.1397], ["F", "2i", 0.0818, 0.2653, 0.7956], ["F", "2i", 0.0311, 0.2779, 0.4456], ["F", "2i", 0.4559, 0.7269, 0.3755], ["F", "2i", 0.4767, 0.7188, 0.7161], ["F", "2i", 0.4706, 0.736, 0.0685]], "relaxed_in": "r²SCAN+U+rVV10 (U = 1.7 eV on Mn and 2.7 eV on Mo)", "starting_structure": "a calculated one from the Open Quantum Materials Database"}, "ground_state": {"method": "r²SCAN+U+rVV10", "program": "dft", "energy_above_hull_meV_per_atom": 4, "magnetic_order": "antiferromagnetic", "kind_of_order_is_decided_in_this_method": false}, "notes_on_the_results": {"notes": ["Every transition is moved up by 0.60 eV, which makes the least direct gap 2.35 eV, as in HSE06. That is also its band gap, to within 0.02 eV.", "The transition across r²SCAN+U+rVV10's least direct gap is weak: its Kane energy 2|p|²/m is 0.01 eV, as a mean over polarisations. No transition at that point up to 3.0 eV higher has a mean Kane energy of 1 eV.", "Some polarisation reaches 1 per μm at 2.35 eV, and at 3.06 eV all of them do, a spread of 0.71 eV. The first polarisation lies at 57° from a and the last at 34° from a, 90° apart. In between, the strongest absorption falls back to 1.1 per μm, at 2.78 eV.", "Up to 9 eV, the mean ε₂, smoothed by 0.1 eV, has peaks of 0.77 at 2.9 eV, 0.49 at 4.1 eV and 3.8 at 6.9 eV.", "The mean index rises by 0.0159 from 656 to 486 nm, for an Abbe number of 48.0, which doesn't count, since the crystal absorbs at or near those wavelengths.", "Sunlight (AM1.5G) offers 8.4 mA/cm² above the band gap of 2.34 eV, of which a film 500 nm thick on a mirror, with no reflection at its front, absorbs 6.6. With only the radiative loss of a perfect absorber with that gap, a film's efficiency would be 12.3%.", "The remaining notes are on the crystal's structure and ground state.", "The magnetic order is undecided, since the lowest states are too close to rank with confidence.", "The gap in r²SCAN+U+rVV10 may be too narrow, but a U on Mo or W can also open a gap in a crystal that is really a metal."]}, "run_times": {"this_property": ["HSE06 single point with band energies (30 atoms, 24 k-points, bands at 6 k-points, spin-polarised): 92 s on 16 vCPUs (AMD EPYC).", "r²SCAN+U+rVV10 single point with independent-particle optics (30 atoms, 128 k-points, 245 bands, k·p interpolation between the k-points, spin-polarised): 3.5 min on 16 vCPUs (AMD EPYC).", "r²SCAN+U+rVV10 single point with independent-particle optics (30 atoms, 128 k-points, 1 k-point for the optics, 73 empty bands, spin-polarised): 2.7 min on 16 vCPUs (AMD EPYC).", "Together these used 2.1 vCPU-hours."]}}